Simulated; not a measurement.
{"formula": "ZnNiGeO4", "space_group": "P4_122", "property": "orbital make-up of the electronic states", "method": {"name": "r²SCAN+U (U = 2.4 eV on Ni), with Löwdin's projections of the states", "program": "our DFT code", "known_error": "In our tests on eleven compounds of Cr to Ni, VASP's U, which acts on other orbitals than our DFT code's, gave the d states 1 to 9 points more of the valence edge, in one made the lowest empty state another band's, and moved the d states' centre up by up to 0.4 eV and the anion's p down by up to 0.6 in the five where those were compared, while another choice of orbitals often changes a share by 10 to 60% of itself."}, "notes": ["Our DFT code projects the states on free atoms' orbitals, made orthogonal by Löwdin's method, and our own script averages over energy, so counts and shares are approximate.", "A shell's centre is the mean energy of the middle 80% of its filled states, over all its element's atoms, and its marks are the means around their 10% and 90% points. Its count includes its share of the bonds, so a formally empty shell has one too.", "What a shell has below the lowest energy that is counted, as in the 2s bands of N, O and F, is left out, so its count can be short.", "In our tests against measurement (in arXiv:1505.05245 and arXiv:2007.11150), r²SCAN put the d states of Zn and Cd 1.6 to 3.2 eV too high.", "Energies are from the valence-band top, and states are counted down to −12 eV, or −17 for Zn 3d and Ge 4s. A shell may have gaps between its marks, so its centre is a mean and needn't be a level. Weight in a distant band can pull a mark far out, and the centre too.", "The U lowers the filled states of the shell that it acts on and raises the empty ones, so these figures depend on its size.", "The shares of the highest filled and the lowest empty state are means over any states that are degenerate with them. Those within 0.3 eV can differ, since a flatter band nearby can outweigh that state.", "The remaining notes are on the crystal's structure and ground state.", "In our tests on oxides of divalent Mn or Ni, the gap in r²SCAN with a U was mostly too narrow, by up to 1.8 eV.", "r²SCAN+U can choose the wrong magnetic order, or give one to a crystal that really has none."], "caution": "Some of these results are doubtful; see the notes after them.", "structure": {"cell": {"a": 5.892, "c": 8.237}, "sites": [["Zn", "4c", 0.2478, 0.2478, 0.375], ["Ni", "4a", 0, 0.2507, 0], ["Ge", "4b", 0.5, 0.2463, 0], ["O", "8d", 0.033, 0.2677, 0.7501], ["O", "8d", 0.2684, 0.481, 0.9817]], "relaxed_in": "r²SCAN+U (U = 2.4 eV on Ni)", "starting_structure": "a calculated one from the Open Quantum Materials Database"}, "values": {"filled_shells": {"Zn 3d": {"electrons_per_atom": 9.9, "centre_eV": -4.69, "lower_mark_eV": -5.9, "upper_mark_eV": -2.6}, "Ni 3d": {"electrons_per_atom": 8.2, "centre_eV": -2.31, "lower_mark_eV": -5.1, "upper_mark_eV": -0.6}, "Ge 4s": {"electrons_per_atom": 0.6, "centre_eV": -8.11, "lower_mark_eV": -8.9, "upper_mark_eV": -4.6}, "Ge 4p": {"electrons_per_atom": 0.9, "centre_eV": -5.31, "lower_mark_eV": -6.7, "upper_mark_eV": -2.7}, "O 2p": {"electrons_per_atom": 5.2, "centre_eV": -3.42, "lower_mark_eV": -6.7, "upper_mark_eV": -0.9}}, "shares_within_0.3_eV_of_the_valence_band_top_percent": {"O 2p": 67, "Ni 3d": 27, "Zn 3d": 3, "Ge 4p": 1, "the rest": 3}, "shares_within_0.3_eV_of_the_conduction_band_bottom_percent": {"Ge 4s": 16, "O 2p": 8, "the rest": 75}, "shares_of_the_highest_filled_state_percent": {"O 2p": 71, "Ni 3d": 25, "Zn 3d": 3, "the rest": 1}, "shares_of_the_lowest_empty_state_percent": {"Ge 4s": 16, "O 2p": 4, "the rest": 80}}, "ground_state": {"method": "r²SCAN+U", "program": "our DFT code", "energy_above_hull_meV_per_atom": 0, "magnetic_order": "antiferromagnetic"}, "notes_on_the_results": {"notes": ["The rest of the states lies in shells that aren't named, such as most elements' outer s, or in no orbital, as between the atoms. At the conduction-band bottom it is so large that the named shells are a poor description. Most metals' empty p shells aren't projected on, so their neighbours' counts and shares take in part of that weight."]}, "run_times": {"this_property": ["Our DFT code, r²SCAN+U single point with density of states (56 atoms, 3×3×3 k-mesh, 7×7×7 k-mesh for the density of states, spin-polarised): 4.3 min on 16 vCPUs (AMD EPYC)."]}}